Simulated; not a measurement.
{"formula": "Li2CN2", "space_group": "I4/mmm", "property": "point defect", "of": {"defect": "Zn on Li's site"}, "method": {"name": "HSE06 supercell at one k-point, with the atoms held where r²SCAN left them after a search in PBEsol, and corrected for its size", "program": "VASP 6.6.1, with our DFT code for the band gap and the permittivities, and pydefect 0.10.1 for the correction"}, "notes": ["Charges from +1 to −1 were calculated, in a supercell of 80 atoms whose images lie 10.3 Å apart. There, at one mean-value k-point, away from Γ, VASP relaxed eleven defect structures with PBEsol, and then, with r²SCAN, the best at each charge that the defect held. A relaxation stops, often at its first step in the second functional, once it is predicted to gain under 4 meV more in the first or 8 meV in the second, and that gain is counted. One that runs out of steps may have up to 50 meV left. The size correction (after Kumagai and Oba) uses a static permittivity of 4.0 to 7.0 by axis.", "The remaining notes are on the crystal's structure and ground state.", "The gap in r²SCAN is typically 20 to 30% too narrow, by our tests."], "caution": "Some of these results are doubtful; see the notes after them.", "values": {"host_band_gap_eV": 4.89, "stable_charges": [1, -1], "transition_levels": [{"charges": "+1/-1", "above_valence_band_eV": 3.69, "below_conduction_band_eV": 1.2}]}, "structure": {"cell": {"a": 3.656, "c": 8.705}, "sites": [["Li", "4d", 0, 0.5, 0.25], ["C", "2a", 0, 0, 0], ["N", "4e", 0, 0, 0.141]], "relaxed_in": "r²SCAN", "starting_structure": "a measured one from the Crystallography Open Database"}, "ground_state": {"method": "r²SCAN", "program": "our DFT code", "energy_above_hull_meV_per_atom": 0, "magnetic_order": "none"}, "notes_on_the_results": {"notes": ["VASP then ran HSE06 on three of the defect's structures and on the perfect cell, with the atoms held. Those are the states that were stable in r²SCAN or might become so, and the hybrid hasn't tested any other charge. The valence-band top is the perfect cell's highest level, moved by r²SCAN's step from its k-point to the true top, and the gap of 4.9 eV is HSE06's by our DFT code.", "As the Fermi level rises through the gap, the defect's charge goes from +1 to −1. (+1/−1) lies 3.69 eV above the valence-band top and 1.20 eV below the conduction-band bottom. It takes more than one electron at once (negative U), and there the charge 0 lies 0.54 eV higher.", "Counting from the valence-band top, the study from r²SCAN's energies, in the same gap, has (+1/0) at 3.41 eV; (0/−1) unsettled at 3.85 eV. That study's energy at a charge of 0 isn't plain r²SCAN's, whose self-interaction tends to spread a carrier. The trapped electron's energy is taken from its orbital, as calculated in the same structure without that carrier. Not all of that study's levels are settled.", "At a charge of +1, it has 4 N at 2.00 Å, where Li had 4 N at 2.06 Å. At a charge of −1, it has 4 C at 2.63 to 2.86 Å, 7 Li at 2.72 to 3.03 Å and 9 N at 2.83 to 3.13 Å, where Li had 4 N at 2.06 Å and 2 Li at 2.59 Å (of which 1 N is now 4.68 Å away), and lies 2.6 Å off the site.", "With self-interaction taken out, the study in r²SCAN traps an electron 1.49 eV from the conduction-band bottom, at a charge of 0. Methods can differ by half an eV or more on such a carrier, even on one structure.", "At a charge of −1 it has moved so far that it is really an interstitial beside a vacancy. Only the nearest neighbours are listed, so longer bonds may be left out.", "HSE06 often makes so wide a gap too narrow, by a few tenths of an eV or, in the widest, by over 2 eV, so levels may lie further from one edge or both than is given, and one just inside the true gap may be missed.", "The remaining notes are on the crystal's structure and ground state.", "Learned potentials relaxed some other structures of this formula and put them higher, and DFT didn't calculate them, so one may still be lower."], "on_the_method": {"known_error": "Twenty donors' levels were 0.13 eV from measured ones on average, but the eight deeper than 0.1 eV were 0.3 off and the worst 1.2."}}, "run_times": {"this_property": ["Our DFT code, r²SCAN single point (5 atoms, 147 k-points): 4 s on 4 vCPUs (AMD EPYC).", "Our DFT code, HSE06 single point with band energies (5 atoms, 75 k-points, bands at 1 k-point): 4 s on 16 vCPUs (AMD EPYC).", "Our DFT code, r²SCAN single point with band energies (5 atoms, 432 k-points, bands at 4 k-points): 5 s on 4 vCPUs (AMD EPYC).", "Our DFT code, r²SCAN DFPT Γ-point phonons, permittivity and Born charges with their ground state (5 atoms, 147 k-points, further k-points of its own for the field's response): 12 s on 4 vCPUs (AMD EPYC).", "pydefect, finite-size charge corrections, 16 runs: 2 to 4 s each on 4 vCPUs (AMD EPYC), summing to 50 s.", "Its runs, timed or not, include those on the perfect crystal, and the semilocal search for the defect's structures."]}}